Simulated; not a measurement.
{"formula": "NbRhP", "space_group": "Pnma", "property": "orbital make-up of the electronic states", "method": {"name": "r²SCAN, with Löwdin's projections of the states", "program": "our DFT code", "known_error": "In our tests on 61 crystals, our DFT code and VASP agreed within 0.05 eV on a centre and 1 point on a share nine times in ten, but another choice of orbitals often changes a share by 10 to 60% of itself, and typically moves a centre by 0.1 eV, or by 0.3 for an early metal's d and 0.7 for a metal's p."}, "notes": ["Our DFT code projects the states on free atoms' orbitals, made orthogonal by Löwdin's method, and our own script averages over energy, so counts and shares are approximate.", "A shell's centre is the mean energy of the middle 80% of its filled states, over all its element's atoms, and its marks are the means around their 10% and 90% points. Its count includes its share of the bonds, so a formally empty shell has one too.", "Energies are from the Fermi level, and states are counted down to −12 eV, or −17 for Nb 4d and P 3p. A shell may have gaps between its marks, so its centre is a mean and needn't be a level. Weight in a distant band can pull a mark far out, and the centre too.", "Densities of states are of both spins, and are converged to about 5%, except beside narrow peaks and in dips. Those at the Fermi level are averaged over about 0.1 eV, so beside a steep edge they take in its tail.", "The rest of the states lies in shells that aren't named, such as most elements' outer s, or in no orbital, as between the atoms. Most metals' empty p shells aren't projected on, so their neighbours' counts and shares take in part of that weight."], "values": {"filled_shells": {"Nb 4d": {"electrons_per_atom": 4.3, "centre_eV": -3.2, "lower_mark_eV": -7.7, "upper_mark_eV": -0.6}, "Rh 4d": {"electrons_per_atom": 8.2, "centre_eV": -3.81, "lower_mark_eV": -6.5, "upper_mark_eV": -1.4}, "P 3p": {"electrons_per_atom": 3.5, "centre_eV": -5.76, "lower_mark_eV": -7.5, "upper_mark_eV": -2.3}}, "states_at_the_fermi_level_per_eV_per_atom": 0.59, "mean_states_per_eV_per_atom_in_ranges_from_the_fermi_level": {"−1.5 to 0 eV": 0.49, "−0.3 to 0 eV": 0.48, "0 to 0.3 eV": 0.7, "0 to 1.5 eV": 0.68}, "shares_at_the_fermi_level_percent": {"Nb 4d": 55, "Rh 4d": 30, "P 3p": 9, "the rest": 5}, "states_at_the_fermi_level_per_eV_per_atom_of_its_element": {"Nb 4d": 0.98, "Rh 4d": 0.54, "P 3p": 0.16}}, "structure": {"cell": {"a": 6.351, "b": 3.744, "c": 7.155}, "sites": [["Nb", "4c", 0.0303, 0.25, 0.1666], ["Rh", "4c", 0.1482, 0.25, 0.5612], ["P", "4c", 0.2653, 0.25, 0.8741]], "relaxed_in": "r²SCAN", "starting_structure": "a calculated one from the Materials Project"}, "ground_state": {"method": "r²SCAN", "program": "our DFT code", "energy_above_hull_meV_per_atom": 0, "magnetic_order": "none"}, "notes_on_the_results": {"notes": ["Within 1.5 eV of the Fermi level the density of states, per eV and atom and averaged over about 0.1 eV, is highest (0.97) at +1.20 eV. Within 1.5 eV of the Fermi level it is lowest (0.18) at −0.70 eV."]}, "run_times": {"this_property": ["Our DFT code, r²SCAN single point with density of states (12 atoms, 300 k-points, 1,782-point k-mesh for the density of states): 44 s on 16 vCPUs (Intel Xeon)."]}}